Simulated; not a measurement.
{"material": "amorphous Si₁₁Te₅₇S₃₂", "nominal_atomic_percent": {"S": 32.0, "Si": 11.0, "Te": 57.0}, "how_its_cells_were_made": "A learned potential (a NEP) cooled 6 melts of about 100 atoms (starting temperature 1200 K) at 0.7 K/ps, under 0.3 GPa, and another, PET-MAD, annealed them. VASP, in r²SCAN+rVV10 without spin, then relaxed each glass's atoms and volume at 0 K. The melts were cooled under a load, which was chosen to bring six trial glasses near their measured densities. So fast a quench leaves more disorder than a real glass has, and the composition may really crystallise or unmix.", "caution": "Some of these results are doubtful; see the notes after them.", "cell": "Number 4 of 6. One cell's values scatter about the glass's.", "atoms_in_the_cell": {"S": 32, "Si": 11, "Te": 57}, "structure": {"method": "A learned potential's quench, last relaxed in r²SCAN+rVV10 by our DFT code.", "cubic_cell_side_angstrom": 14.823, "positions_angstrom": {"S": [[2.36, 6.65, 4.99], [3.93, 8.08, 14.35], [3.14, 9.13, 11.23], [3.79, 1.21, 7.42], [6.41, 11.64, 14.78], [13.91, 8.23, 6.64], [7.35, 10.3, 3.02], [10.12, 11.79, 0.72], [2.44, 4.28, 7.59], [4.21, 7.44, 8.37], [13.4, 9.61, 9.86], [0.68, 9.04, 3.35], [1.62, 6.22, 1.52], [4.24, 11.18, 2.81], [0.4, 8.73, 14.66], [1.65, 9.99, 8.27], [2.95, 3.16, 4.46], [3.71, 12.43, 7.19], [13.22, 13.14, 10.54], [4.99, 9.1, 5.6], [1.87, 6.17, 12.72], [3.42, 14.68, 4.5], [13.4, 14.05, 4.71], [6.25, 1.93, 4.83], [13.02, 6.92, 1.9], [5.32, 5.46, 5.62], [4.98, 7.6, 2.75], [0.86, 14.06, 7.0], [0.88, 7.04, 9.46], [5.29, 6.29, 11.68], [6.49, 13.76, 2.88], [14.7, 14.52, 10.65]], "Si": [[3.62, 7.37, 12.36], [4.26, 1.63, 5.37], [1.96, 7.26, 14.55], [0.11, 7.75, 1.77], [3.26, 4.86, 5.71], [2.9, 14.29, 6.54], [14.76, 8.71, 8.49], [6.15, 11.82, 2.06], [5.41, 9.54, 3.54], [2.55, 8.37, 9.32], [4.41, 7.21, 4.77]], "Te": [[7.75, 7.44, 7.43], [13.27, 0.74, 0.91], [14.0, 10.96, 2.75], [11.05, 0.16, 13.38], [0.46, 1.66, 2.48], [4.87, 2.36, 1.64], [11.03, 8.86, 12.83], [7.15, 5.15, 14.48], [2.41, 14.75, 1.32], [7.45, 7.91, 0.12], [14.34, 2.41, 6.07], [5.9, 13.38, 10.35], [8.91, 7.6, 4.7], [10.65, 5.33, 4.46], [8.93, 1.41, 10.24], [9.03, 10.13, 7.76], [3.97, 5.4, 9.73], [11.81, 5.94, 6.88], [7.12, 14.47, 8.15], [6.78, 3.18, 10.34], [12.73, 3.09, 3.87], [10.01, 1.39, 5.17], [13.0, 6.4, 14.0], [2.54, 2.25, 10.66], [11.63, 10.12, 4.2], [2.54, 11.23, 14.17], [12.16, 13.53, 2.74], [5.99, 12.58, 6.39], [9.24, 13.55, 5.38], [12.39, 1.42, 7.92], [8.1, 2.88, 6.59], [5.02, 1.27, 11.41], [6.71, 1.23, 14.62], [10.58, 3.1, 1.3], [8.54, 14.32, 12.23], [14.79, 4.93, 7.19], [7.2, 9.24, 11.42], [8.79, 6.17, 9.67], [12.34, 10.45, 6.79], [0.44, 12.43, 5.05], [13.68, 1.9, 10.29], [9.38, 10.89, 11.91], [12.3, 12.63, 12.77], [8.31, 14.78, 1.62], [9.63, 7.44, 1.69], [6.53, 10.59, 9.04], [11.16, 4.29, 13.69], [4.62, 13.08, 13.92], [11.62, 7.83, 9.88], [11.2, 9.76, 0.75], [2.14, 1.14, 13.46], [0.57, 13.13, 14.7], [3.53, 3.44, 14.36], [8.09, 4.35, 2.07], [10.27, 4.04, 8.48], [12.77, 5.65, 11.13], [10.55, 12.76, 7.68]]}}, "density": {"method": "The volume that VASP's r²SCAN+rVV10 gave after the learned potential's quench.", "known_error": "It was about 4% under the measured density in 32 chalcogenide glasses and films.", "g_per_cm3": 4.39}, "thermal_conductivity": {"method": "Calculated by the harmonic theory of Allen and Feldman, in r²SCAN+rVV10 without spin, by our plane-wave PAW DFT code. That relaxed the cell's atoms again at its volume, to 0.003 eV/Å, and found its force constants by perturbation theory, at 300 eV and Γ. They were interpolated to 4×4×4 wavevectors, with the long-ranged forces of the Born charges. A mode's diffusivity sums its couplings to the others by the heat flux, and we gave that sum's delta function a Gaussian's standard deviation of 0.39 meV, which is four spacings of the lower half of the modes. The modes have Bose–Einstein statistics, and the structure is frozen at every temperature. Anharmonicity, the long free paths of sound waves, any electrons' heat and a film's interfaces are left out.", "known_error": "It usually reads low, and it failed its check on changes. For about 35 chalcogenide glasses and films at room temperature, it gave a median of about 0.75 of the measured value, and 0.6 to 1.15 for eight in ten. Most bulk selenides read about 0.7, as did Ge₂Sb₂Te₅, the best-measured film, while one laboratory's films and two Te-rich glasses mostly read high. It followed the changes among bulk Ge–Ga–Se glasses, but among like tellurides it did worse than assuming none. Other temperatures are unchecked, and many such glasses soften or crystallise below 600 K.", "at_300_k_w_per_m_k": 0.131, "along_x_y_and_z_at_300_k_w_per_m_k": [0.126, 0.132, 0.134], "by_temperature_w_per_m_k": {"100 K": 0.12, "150 K": 0.125, "200 K": 0.128, "250 K": 0.13, "300 K": 0.131, "400 K": 0.132, "500 K": 0.132, "600 K": 0.133}}, "dielectric_response": {"method": "Perturbation theory in r²SCAN+rVV10 by our DFT code, on one shifted k-point, with the ions' part from the harmonic modes at Γ. One soft mode can dominate that part in a cell.", "known_error": "These weren't checked against measurements, and defect levels in a quenched cell's gap can inflate them. In 99 chalcogenide cells the electronic constant was a median 6% above that of a method in VASP, and the static one 9%. In this cell, the program warned that the k-points may be too few for this response.", "electronic_dielectric_constant": 12.2, "static_dielectric_constant": 29.5, "mean_born_charges_e": {"S": -1.67, "Si": 2.78, "Te": 0.4}}, "notes_on_the_results": {"caution": ["Some or all of this glass's cells have partly unmixed, into domains about as wide as a cell. So the values can depend on the cell's size, and needn't be a uniform glass's. "]}, "run_times": ["r²SCAN+rVV10 relaxation, perturbation theory with a field and Allen–Feldman sums in our DFT code (100 atoms): 988 s on 16 vCPUs (AMD EPYC)."]}